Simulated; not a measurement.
{"material": "amorphous SiO₂/largely crystalline HfO₂ with an oxide layer of 50% Ba and 50% Nb", "family": "dipole layers between amorphous silica and largely crystalline hafnia", "design": {"dopant": "Ba", "codopant": "Nb", "share": 50}, "added_cations_1e14_per_cm2": {"Ba": 3.63, "Nb": 3.63}, "method": "Learned potentials made this structure. NEP89 quenched the two films, and PET-MAD relaxed them, and then, with every mass set to 25 u, melted the middle of the stack at 5000 K, held it at 3200 K for 4.5 ps, cooled it to 1400 K in 9 ps and then to 100 K, and relaxed it. r²SCAN at 500 eV (PAW, Γ point, dipole correction) then relaxed it for up to 12 steps, towards 0.12 eV/Å. Atoms tagged 0 stayed where the potentials put them, and those tagged 2 moved as one body. The undoped stacks' and crystalline oxides' values were calculated beforehand in the DFT code, with the same PAW files. A threshold shift is the vacuum step of a blank, which is the same stack with a layer of HfO₂, less this stack's.", "check_against_measurements": "This method missed its check: for six elements, differences between mean shifts were 0.32 V off, where 0.25 was allowed and predicting no change gives 0.44. That supports a large change's direction, and not its size. The other quantities are unchecked. No measured shift was compared for Ba. No measured shift was compared for Nb.", "limits": "There is no silicon channel, gate metal or fixed charge, and the layer was put at the interface by hand. The potentials have no explicit long-range electrostatics. PET-MAD's energies favour large dipoles more than r²SCAN's do, so it probably exaggerates differences between layers. The slab's free faces can set its gap. The melt's height is fixed by an assumed volume for each oxide, which the added thickness mostly repeats.", "note": "This is one small glass. Its step scatters from glass to glass by 0.6 to 1.2 V, depending on the layer, so only the mean of many is a prediction. A state's shares are as the DFT code divides it among the atoms, and another division would give other shares.", "zero_of_the_shifts": "The blank only adds HfO₂ to HfO₂, which should shift nothing, yet its vacuum step lies 0.26 ± 0.05 V from that of the stack with no layer, for an unknown cause. So the zero of these shifts is unsure by about that much, and those from the blank were mostly more negative than the measured ones.", "threshold_shift_of_all_cells_V": {"mean": -0.804, "standard_error": 0.074, "cells": 128, "mean_from_the_stack_with_no_layer": -0.539}, "r2SCAN": {"vacuum_step_hafnia_less_silica_eV": 0.506, "slab_gap_eV": 2.796, "highest_filled_state_shares": {"O": 0.95, "Si": 0.0, "Hf": 0.04, "Ba": 0.0, "Nb": 0.0}, "lowest_empty_state_shares": {"O": 0.33, "Si": 0.0, "Hf": 0.03, "Ba": 0.01, "Nb": 0.63}, "threshold_shift_V": -1.39, "largest_force_left_eV_per_angstrom": 0.092, "dopants": {"Ba": {"effective_coordination_number": 5.35, "oxygen_bond_angstrom": 2.708, "share_of_its_oxygens_on_Si": 0.16, "share_of_its_oxygens_on_Hf": 0.63}, "Nb": {"effective_coordination_number": 4.75, "oxygen_bond_angstrom": 1.916, "share_of_its_oxygens_on_Si": 0.12, "share_of_its_oxygens_on_Hf": 0.56}}, "Si_O_Si_bridges": 46, "oxygens_on_one_Si": 4, "O_O_bonds": 0}, "structure_from_the_learned_potentials": {"cell_angstrom": [10.5, 10.5, 30.0], "elements": "O Si O O O O Si O O O Si O O Si O O Si Si Si O O Si O O O Si Si O Si O O O Si O O Si Si O O Si O Si O Si O O O O Si Si O O Si O O Si O O Si O O O O O O O Si O O O Si O O O Hf O O O O O Hf O O Hf O O Hf O O O Hf O O O Hf O O O Hf O Hf O O O O O O O O O O O Hf O O Hf Hf Hf O O Hf O O Hf Hf Hf Hf Hf Hf Hf O O O Hf Hf Hf O O O O O O Hf O Ba O Ba O Ba O O Ba O O O Nb O O O Nb Nb O O O Nb O", "tags": "0100100010110011011101001011001101001001100010000001001000010111011011111122122211121122122121122121112221121222221121222221212221111111211112121111111111111111111111", "positions_angstrom": [[7.891, 5.193, 6.487], [9.343, 1.803, 10.532], [6.822, 0.282, 8.217], [1.609, 0.13, 8.168], [1.743, 2.056, 10.407], [0.536, 1.276, 6.046], [8.693, 3.921, 7.151], [8.406, 7.182, 8.189], [3.97, 0.372, 12.66], [0.491, 7.145, 8.081], [8.793, 4.661, 10.256], [7.812, 1.73, 10.039], [2.058, 3.404, 5.537], [9.74, 7.282, 9.127], [9.59, 6.11, 10.299], [7.099, 8.82, 9.989], [4.563, 2.6, 8.426], [2.202, 7.876, 11.577], [2.78, 3.335, 10.576], [7.242, 4.78, 10.734], [5.439, 8.671, 7.92], [9.97, 9.404, 11.288], [3.94, 5.146, 5.399], [1.858, 6.798, 5.808], [2.564, 4.696, 9.704], [4.308, 0.776, 6.097], [5.949, 5.672, 11.199], [1.003, 9.027, 11.69], [6.03, 9.64, 9.071], [7.02, 7.79, 6.014], [6.102, 9.408, 12.298], [4.719, 2.643, 13.641], [7.302, 1.797, 8.483], [9.838, 8.755, 9.805], [4.41, 7.724, 5.653], [0.564, 7.515, 6.485], [7.195, 8.465, 11.556], [9.622, 7.086, 5.857], [4.414, 2.258, 5.348], [4.106, 3.998, 13.193], [9.728, 0.535, 11.52], [1.221, 1.483, 8.97], [6.127, 2.892, 8.524], [3.434, 6.524, 6.135], [5.171, 5.001, 12.439], [3.928, 3.719, 7.471], [5.436, 10.142, 5.74], [4.317, 1.161, 7.689], [8.194, 6.815, 6.608], [3.628, 3.622, 5.882], [8.135, 2.38, 7.199], [1.883, 6.92, 12.849], [0.884, 2.815, 6.467], [3.536, 6.479, 7.744], [10.125, 1.419, 9.176], [1.424, 10.497, 6.546], [8.848, 4.271, 8.712], [2.868, 0.084, 5.809], [5.616, 8.594, 6.304], [9.512, 3.373, 11.043], [0.703, 9.109, 6.227], [6.74, 6.949, 11.854], [2.85, 3.706, 12.14], [4.887, 10.144, 10.117], [10.112, 3.799, 6.378], [4.119, 2.667, 9.965], [3.343, 6.096, 9.341], [1.507, 2.741, 7.983], [4.865, 6.031, 10.028], [8.708, 8.739, 12.131], [4.568, 9.802, 11.702], [2.365, 7.171, 10.12], [8.686, 9.194, 19.484], [3.18, 8.404, 20.14], [10.088, 0.74, 23.122], [8.34, 10.123, 22.835], [10.041, 1.21, 20.951], [6.588, 9.801, 24.647], [8.339, 7.4, 22.643], [8.336, 2.15, 22.636], [6.037, 2.771, 16.929], [8.577, 1.146, 18.337], [5.626, 9.078, 18.609], [4.837, 8.654, 24.224], [7.413, 3.727, 18.093], [4.82, 4.248, 17.799], [1.337, 8.656, 24.228], [1.337, 4.877, 22.838], [5.663, 9.375, 16.138], [4.837, 10.124, 22.832], [8.337, 3.401, 24.222], [8.162, 8.241, 16.311], [8.338, 4.875, 22.836], [3.393, 4.766, 14.488], [0.604, 5.251, 17.633], [3.089, 2.108, 24.591], [3.092, 7.36, 24.6], [4.85, 6.389, 18.978], [6.588, 5.989, 23.126], [3.296, 0.659, 21.004], [3.41, 4.79, 19.391], [10.355, 3.44, 18.59], [4.835, 4.876, 22.836], [6.584, 7.361, 24.595], [6.587, 2.109, 24.589], [3.192, 6.074, 21.001], [2.934, 2.947, 20.014], [4.834, 7.401, 22.64], [0.676, 8.989, 20.191], [4.835, 2.15, 22.635], [10.084, 2.107, 24.594], [1.337, 10.125, 22.835], [3.087, 0.74, 23.12], [1.334, 7.403, 22.645], [1.587, 9.133, 14.921], [8.346, 0.504, 20.125], [8.339, 8.653, 24.226], [8.214, 7.573, 20.533], [3.086, 9.802, 24.648], [1.334, 2.152, 22.638], [4.836, 3.401, 24.221], [10.089, 9.8, 24.651], [10.085, 7.358, 24.604], [9.315, 2.51, 16.988], [10.087, 5.991, 23.129], [0.878, 2.61, 20.092], [1.336, 3.403, 24.224], [6.589, 0.738, 23.12], [3.086, 5.991, 23.128], [2.179, 10.094, 19.757], [7.575, 6.822, 18.648], [9.949, 6.437, 21.005], [6.555, 1.02, 20.947], [6.456, 5.113, 19.142], [4.961, 7.683, 20.562], [4.817, 1.999, 20.526], [6.587, 4.549, 24.649], [6.69, 6.078, 20.954], [4.675, 1.316, 16.123], [1.23, 1.143, 18.916], [3.554, 7.111, 15.688], [10.087, 4.548, 24.651], [1.259, 7.067, 20.379], [3.085, 4.549, 24.651], [6.323, 0.848, 14.039], [1.405, 4.994, 19.62], [2.282, 1.221, 14.425], [0.641, 6.546, 15.693], [10.329, 9.481, 17.258], [2.611, 5.034, 17.289], [5.285, 1.415, 18.555], [8.085, 5.681, 15.047], [5.937, 6.526, 16.394], [5.268, 3.913, 20.262], [0.076, 1.425, 16.033], [4.261, 5.336, 16.143], [2.949, 9.932, 17.786], [7.603, 2.212, 15.851], [6.601, 8.67, 21.001], [6.643, 8.01, 17.253], [4.689, 10.395, 17.448], [3.688, 8.449, 11.805], [0.497, 7.034, 18.424], [5.71, 4.234, 15.524], [1.942, 7.38, 14.751], [9.704, 4.455, 16.364]]}, "structure_after_r2SCAN": {"cell_angstrom": [10.5, 10.5, 30.0], "elements": "O Si O O O O Si O O O Si O O Si O O Si Si Si O O Si O O O Si Si O Si O O O Si O O Si Si O O Si O Si O Si O O O O Si Si O O Si O O Si O O Si O O O O O O O Si O O O Si O O O Hf O O O O O Hf O O Hf O O Hf O O O Hf O O O Hf O O O Hf O Hf O O O O O O O O O O O Hf O O Hf Hf Hf O O Hf O O Hf Hf Hf Hf Hf Hf Hf O O O Hf Hf Hf O O O O O O Hf O Ba O Ba O Ba O O Ba O O O Nb O O O Nb Nb O O O Nb O", "tags": "0100100010110011011101001011001101001001100010000001001000010111011011111122122211121122122121122121112221121222221121222221212221111111211112121111111111111111111111", "positions_angstrom": [[7.891, 5.193, 6.487], [9.359, 1.818, 10.514], [6.822, 0.282, 8.217], [1.609, 0.13, 8.168], [1.74, 2.099, 10.394], [0.536, 1.276, 6.046], [8.693, 3.921, 7.151], [8.406, 7.182, 8.189], [4.172, 0.609, 12.63], [0.491, 7.145, 8.081], [8.817, 4.672, 10.25], [7.823, 1.759, 10.032], [2.058, 3.404, 5.537], [9.74, 7.282, 9.127], [9.63, 6.109, 10.292], [7.133, 8.86, 9.976], [4.563, 2.6, 8.426], [2.29, 7.978, 11.554], [2.81, 3.355, 10.621], [7.281, 4.816, 10.731], [5.439, 8.671, 7.92], [10.007, 9.42, 11.254], [3.94, 5.146, 5.399], [1.858, 6.798, 5.808], [2.644, 4.748, 9.764], [4.308, 0.776, 6.097], [5.999, 5.758, 11.126], [1.049, 9.082, 11.599], [6.03, 9.64, 9.071], [7.02, 7.79, 6.014], [6.199, 9.519, 12.303], [4.889, 2.857, 13.627], [7.302, 1.797, 8.483], [9.838, 8.764, 9.776], [4.41, 7.724, 5.653], [0.564, 7.515, 6.485], [7.236, 8.534, 11.553], [9.622, 7.086, 5.857], [4.414, 2.258, 5.348], [4.172, 4.157, 13.175], [9.722, 0.545, 11.481], [1.221, 1.483, 8.97], [6.127, 2.892, 8.524], [3.434, 6.524, 6.135], [5.124, 5.129, 12.286], [3.928, 3.719, 7.471], [5.436, 10.142, 5.74], [4.317, 1.161, 7.689], [8.194, 6.815, 6.608], [3.628, 3.622, 5.882], [8.135, 2.38, 7.199], [1.988, 6.984, 12.784], [0.884, 2.815, 6.467], [3.536, 6.479, 7.744], [10.123, 1.431, 9.149], [1.424, 10.497, 6.546], [8.848, 4.271, 8.712], [2.868, 0.084, 5.809], [5.616, 8.594, 6.304], [9.523, 3.382, 11.046], [0.703, 9.109, 6.227], [6.772, 7.022, 11.804], [2.885, 3.723, 12.185], [4.916, 10.175, 10.114], [10.112, 3.799, 6.378], [4.118, 2.667, 9.96], [3.415, 6.137, 9.347], [1.507, 2.741, 7.983], [4.979, 6.111, 9.901], [8.767, 8.744, 12.109], [4.664, 9.947, 11.739], [2.51, 7.278, 10.1], [9.353, 9.639, 19.387], [3.848, 8.901, 19.917], [10.684, 1.266, 22.985], [8.937, 10.649, 22.698], [10.626, 1.681, 20.804], [7.185, 10.327, 24.509], [8.935, 7.926, 22.506], [8.932, 2.676, 22.498], [6.597, 3.166, 16.8], [8.974, 1.599, 18.265], [6.283, 9.441, 18.422], [5.434, 9.18, 24.087], [7.989, 4.238, 17.838], [5.386, 4.646, 17.644], [1.933, 9.182, 24.09], [1.933, 5.403, 22.7], [6.29, 9.75, 15.961], [5.433, 10.65, 22.695], [8.933, 3.927, 24.084], [8.736, 8.484, 16.066], [8.934, 5.401, 22.698], [3.612, 5.022, 14.461], [1.154, 5.622, 17.57], [3.685, 2.635, 24.454], [3.688, 7.886, 24.463], [5.45, 6.825, 18.818], [7.184, 6.515, 22.989], [3.895, 1.133, 20.862], [3.999, 5.247, 19.276], [10.865, 3.855, 18.522], [5.431, 5.402, 22.699], [7.18, 7.887, 24.457], [7.183, 2.635, 24.452], [3.791, 6.583, 20.845], [3.548, 3.423, 19.912], [5.43, 7.927, 22.503], [1.336, 9.466, 19.997], [5.431, 2.676, 22.498], [10.68, 2.634, 24.457], [1.933, 10.651, 22.697], [3.683, 1.266, 22.983], [1.93, 7.929, 22.508], [2.033, 9.338, 14.716], [8.915, 0.923, 20.058], [8.935, 9.179, 24.089], [8.814, 8.025, 20.39], [3.682, 10.328, 24.51], [1.93, 2.678, 22.5], [5.432, 3.927, 24.084], [10.685, 10.326, 24.513], [10.681, 7.884, 24.466], [9.837, 2.876, 16.915], [10.683, 6.517, 22.992], [1.48, 3.075, 19.994], [1.932, 3.929, 24.086], [7.185, 1.264, 22.982], [3.682, 6.517, 22.991], [2.825, 10.581, 19.571], [8.177, 7.274, 18.487], [10.556, 6.941, 20.876], [7.142, 1.517, 20.834], [7.04, 5.575, 18.978], [5.586, 8.147, 20.419], [5.411, 2.477, 20.41], [7.183, 5.075, 24.512], [7.272, 6.574, 20.798], [5.359, 1.66, 15.988], [1.87, 1.648, 18.779], [4.104, 7.408, 15.427], [10.683, 5.074, 24.514], [1.865, 7.548, 20.247], [3.682, 5.075, 24.514], [6.697, 1.221, 13.847], [1.984, 5.405, 19.539], [2.787, 1.425, 14.721], [1.157, 6.882, 15.704], [10.842, 9.764, 17.186], [3.164, 5.424, 17.212], [5.863, 1.825, 18.437], [8.652, 5.84, 14.948], [6.475, 6.811, 16.235], [5.883, 4.381, 20.112], [0.535, 1.676, 16.016], [4.756, 5.654, 15.986], [3.577, 10.402, 17.572], [8.156, 2.695, 15.653], [7.217, 9.176, 20.819], [7.216, 8.328, 17.012], [5.359, 10.77, 17.346], [3.726, 8.63, 11.884], [1.06, 7.432, 18.331], [6.104, 4.524, 15.293], [2.397, 7.592, 14.62], [10.348, 4.751, 16.224]]}, "run_times": ["melt and quench of 2 cells with the learned potential PET-MAD, 64 runs (166 atoms): 2,887 to 5,037 s each on 4 vCPUs (AMD EPYC, Intel Xeon).", "r²SCAN relaxation, 128 runs (166 atoms): 111 to 1,310 s each on 16 vCPUs (AMD EPYC, Intel Xeon).", "HSE06 single point, 4 runs (166 atoms): 377 to 458 s each on 16 vCPUs (AMD EPYC)."]}